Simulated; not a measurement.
{"formula": "MnFeAl", "space_group": "Pnma", "property": "plasma frequency and Fermi velocity", "method": {"name": "r²SCAN", "program": "The DFT code and BoltzTraP2 26.3.1", "known_error": "In our tests on 28 metals, its plasma frequencies missed the measured ones by 13% in the median and were mostly too high, most of all in the magnets Fe and FeSn, at 1.7 and 2.6 times the measured."}, "notes": ["BoltzTraP2 interpolated the bands from 315 irreducible k-points. The sums over the Fermi surface are at 300 K, without spin–orbit coupling. The plasma frequency is Drude's, unscreened. All electrons are taken to have one mean free path λ, which isn't calculated. Correlations that make electrons heavier are left out.", "These are the figures of the magnetic order that is given, and can change much with that order.", "The remaining notes are on the crystal's structure and ground state.", "r²SCAN puts the magnetic metals Cr, Fe and Co too low in energy beside many of their compounds, so one that has been made can seem unstable, most of all where that element is among its competing phases.", "r²SCAN can give a metal moments that are too large, or that the real one lacks, and can choose the wrong order.", "r²SCAN's large moments on Mn made several metals' volumes over 5% too large in our tests."], "caution": "The crystal's structure or ground state is in some doubt; see the notes after the results.", "structure": {"cell": {"a": 5.164, "b": 4.028, "c": 7.49}, "sites": [["Mn", "4c", 0.0521, 0.25, 0.2375], ["Fe", "4c", 0.1769, 0.25, 0.9036], ["Al", "4c", 0.1822, 0.25, 0.575]], "relaxed_in": "r²SCAN", "starting_structure": "a calculated one from the Open Quantum Materials Database"}, "values": {"plasma_frequency_eV": 2.02, "rms_fermi_velocity_1e5_m_per_s": 2.47, "resistivity_times_mean_free_path_1e-16_ohm_m2": 32.4, "lowest_plasma_frequency_eV": 0.95, "highest_plasma_frequency_eV": 2.8, "resistivity_times_mean_free_path_along_best_axis_1e-16_ohm_m2": 17.1, "resistivity_times_mean_free_path_along_worst_axis_1e-16_ohm_m2": 122}, "ground_state": {"method": "r²SCAN", "program": "dft", "energy_above_hull_meV_per_atom": 69, "magnetic_order": "antiferromagnetic", "kind_of_order_is_decided_in_this_method": false}, "notes_on_the_results": {"notes": ["The plasma frequency is 2.80 eV along b, 1.86 along c and 0.95 along a, with a root mean square of 2.02. On their own k-mesh, these sums have 0.33 states per eV and atom at the Fermi level.", "The resistivity times λ is 17.1 × 10⁻¹⁶ Ω m² along b, 38.4 along c and 122 along a, with a harmonic mean of 32.4.", "The remaining notes are on the crystal's structure and ground state.", "Another structure of this formula, one from Alexandria in space group P4/nmm, lies 25 meV per atom below the crystal.", "The magnetic order is undecided, since the lowest states are too close to rank with confidence.", "In its magnetic order, a distortion shifts atoms by up to 0.03 Å, which is averaged out in the structure that is given."]}, "run_times": {"this_property": ["r²SCAN single point with band energies, 7 runs (24 atoms, 300 k-points, spin-polarised): from 68 s (bands at 60 k-points) to 2.9 min (bands at 315 k-points) on 16 vCPUs (AMD EPYC), summing to 14 min.", "BoltzTraP2, band interpolation and Boltzmann transport, 3 runs (24 atoms): from 7 s (24 bands, 60 irreducible k-points) to 9 s (26 bands, 132 irreducible k-points) on 4 vCPUs (AMD EPYC), summing to 24 s.", "Together these used 3.7 vCPU-hours."]}}